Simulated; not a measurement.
{"formula": "Cu2Au3Al", "space_group": "Cmmm", "property": "Bader charges", "method": {"name": "r²SCAN, with Bader's analysis of the density", "program": "our DFT code", "known_error": "In our tests on over 100 crystals, our DFT code's and VASP's mean charges of an element differed by 0.01 e in the median, and by about 0.3 e at most, in perchlorates, where our DFT code's match a calculation with all the electrons."}, "notes": ["Sites are numbered by element in the order of the structure's list, and are given only where an element's atoms differ by 0.05 e or more.", "A Bader charge is not an oxidation state: in a salt it's usually smaller, and in an alloy it also counts how the atoms share the space.", "Our own script averages the atoms' charges, and gives any maximum of the density on a bond between two like atoms of a non-metal or metalloid to those atoms.", "Electrons between the atoms, as in an electride, count as an atom's unless the density has a maximum there.", "The values leave out spin–orbit coupling."], "values": {"mean_charges_e": {"Cu": 0.34, "Au": -0.89, "Al": 1.99}, "charges_of_unlike_sites_e": {"Au1": -0.81, "Au2": -0.93}, "mean_basin_volumes_Å3": {"Cu": 11.1, "Au": 20.4, "Al": 6.1}}, "structure": {"cell": {"a": 4.402, "b": 13.225, "c": 6.149}, "sites": [["Cu", "2a", 0, 0, 0], ["Cu", "2d", 0, 0, 0.5], ["Cu", "4i", 0, 0.3337, 0], ["Au", "4l", 0, 0.5, 0.2465], ["Au", "8n", 0, 0.1684, 0.2518], ["Al", "4j", 0, 0.3388, 0.5]], "relaxed_in": "r²SCAN", "starting_structure": "a calculated one from the Alexandria database"}, "ground_state": {"method": "r²SCAN", "program": "our DFT code", "energy_above_hull_meV_per_atom": 6, "magnetic_order": "none"}, "run_times": {"this_property": ["Our DFT code, r²SCAN single point with Bader charges (12 atoms, 480 k-points): 70 s on 4 vCPUs (AMD EPYC)."]}}